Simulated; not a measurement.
{"formula": "Ag3Au8Zn2", "space_group": "Cmmm", "property": "orbital make-up of the electronic states", "method": {"name": "r²SCAN, with Löwdin's projections of the states", "program": "our DFT code", "known_error": "In our tests on 61 crystals, our DFT code and VASP agreed within 0.05 eV on a centre and 1 point on a share nine times in ten, but another choice of orbitals often changes a share by 10 to 60% of itself, and typically moves a centre by 0.1 eV, or by 0.3 for an early metal's d and 0.7 for a metal's p."}, "notes": ["Our DFT code projects the states on free atoms' orbitals, made orthogonal by Löwdin's method, and our own script averages over energy, so counts and shares are approximate.", "A shell's centre is the mean energy of the middle 80% of its filled states, over all its element's atoms, and its marks are the means around their 10% and 90% points. Its count includes its share of the bonds, so a formally empty shell has one too.", "In our tests against measurement (in arXiv:1505.05245 and arXiv:2007.11150), r²SCAN put the d states of Zn and Cd 1.6 to 3.2 eV too high.", "Energies are from the Fermi level, and states are counted down to −12 eV, or −17 for Zn 3d. A shell may have gaps between its marks, so its centre is a mean and needn't be a level. Weight in a distant band can pull a mark far out, and the centre too.", "Densities of states are of both spins, and are converged to about 5%, except beside narrow peaks and in dips. Those at the Fermi level are averaged over about 0.1 eV, so beside a steep edge they take in its tail.", "These states are calculated without spin–orbit coupling, which would split Au 5d."], "caution": "Some of these results are doubtful; see the notes after them.", "structure": {"cell": {"a": 7.73, "b": 15.689, "c": 3.993}, "sites": [["Ag", "2a", 0, 0, 0], ["Ag", "4h", 0.2856, 0, 0.5], ["Au", "4j", 0, 0.1327, 0.5], ["Au", "4j", 0, 0.3534, 0.5], ["Au", "8p", 0.2444, 0.3653, 0], ["Zn", "4i", 0, 0.2453, 0]], "relaxed_in": "r²SCAN", "starting_structure": "a calculated one from the Alexandria database"}, "values": {"filled_shells": {"Ag 4d": {"electrons_per_atom": 9.9, "centre_eV": -4.44, "lower_mark_eV": -6.0, "upper_mark_eV": -3.0}, "Au 5d": {"electrons_per_atom": 9.8, "centre_eV": -4.51, "lower_mark_eV": -6.4, "upper_mark_eV": -2.8}, "Zn 3d": {"electrons_per_atom": 10.0, "centre_eV": -7.65, "lower_mark_eV": -7.9, "upper_mark_eV": -6.4}}, "states_at_the_fermi_level_per_eV_per_atom": 0.23, "mean_states_per_eV_per_atom_in_ranges_from_the_fermi_level": {"−1.5 to 0 eV": 0.24, "−0.3 to 0 eV": 0.23, "0 to 0.3 eV": 0.22, "0 to 1.5 eV": 0.28}, "shares_at_the_fermi_level_percent": {"Au 5d": 13, "Ag 4d": 3, "the rest": 83}, "states_at_the_fermi_level_per_eV_per_atom_of_its_element": {"Ag 4d": 0.035, "Au 5d": 0.05, "Zn 3d": 0.005}}, "ground_state": {"method": "r²SCAN", "program": "our DFT code", "energy_above_hull_meV_per_atom": 51, "magnetic_order": "none"}, "notes_on_the_results": {"notes": ["Within 1.5 eV of the Fermi level the density of states, per eV and atom and averaged over about 0.1 eV, is highest (0.34) at +0.70 eV. Within 1.5 eV of the Fermi level it is lowest (0.20) at −0.50 eV.", "The rest of the states lies in shells that aren't named, such as most elements' outer s, or in no orbital, as between the atoms. At the Fermi level it is so large that the named shells are a poor description. Most metals' empty p shells aren't projected on, so their neighbours' counts and shares take in part of that weight.", "The remaining notes are on the crystal's structure and ground state.", "The crystal's relaxation began in space group P2/m with 13 atoms in the primitive cell, and ended within 0.03 Å of the higher symmetry of space group Cmmm."]}, "run_times": {"this_property": ["Our DFT code, r²SCAN single point with density of states (13 atoms, 225 k-points, 1,530-point k-mesh for the density of states): 89 s on 16 vCPUs (Intel Xeon)."]}}